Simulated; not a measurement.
{"formula": "Ca2ZnSbP", "space_group": "P2_1/m", "property": "Mössbauer parameters", "of": {"nucleus": "121Sb"}, "method": {"name": "r²SCAN+rVV10", "program": "dft", "known_error": "In our tests its isomer shifts missed 16 measured ones by 0.5 mm/s on average, and its quadrupole couplings missed 83 measured ones of various elements, three of them Sb's, by 10% in the median."}, "notes": ["The parameters are for atoms at rest. Velocities are for the γ ray of 37.13 keV. The coupling is eQVzz, for the ground level's tabulated quadrupole moment Q of −543 mb (Stone, IAEA, INDC(NDS)-0833, 2021).", "The isomer shift is against InSb, from the density at the nucleus by a straight line that is fitted to the measured shifts of 16 sites. In our tests that line put InSb itself at +0.47 mm/s, and not at zero. How well it ranks similar crystals hasn't been tested.", "Spin–orbit coupling is left out, which can move the gradients at and beside Sb. In our tests it moved some heavy elements' by next to nothing, and Bi's in Bi₂Se₃ by over half.", "The remaining notes are on the crystal's structure and ground state.", "Without spin–orbit coupling, a narrow gap in r²SCAN+rVV10 of a compound of Sb, Te, Hg or Tl can be too wide as well as too narrow."], "structure": {"cell": {"a": 7.346, "b": 4.26, "c": 8.745, "beta": 106.33}, "sites": [["Ca", "2e", 0.1788, 0.25, 0.3925], ["Ca", "2e", 0.2184, 0.25, 0.9718], ["Zn", "2e", 0.5114, 0.25, 0.734], ["Sb", "2e", 0.7028, 0.25, 0.3032], ["P", "2e", 0.8297, 0.25, 0.8224]], "relaxed_in": "r²SCAN+rVV10", "starting_structure": "a calculated one from the Alexandria database"}, "values": {"sites": {"Sb": {"isomer_shift_mm_per_s": 1.2, "quadrupole_coupling_mm_per_s": 1.79, "Vzz_1e21_V_per_m2": -4.07, "asymmetry": 0.8, "Vzz_axis": "at 89° to its shortest bond (to Zn)"}}}, "ground_state": {"method": "r²SCAN+rVV10", "program": "dft", "energy_above_hull_meV_per_atom": 44, "magnetic_order": "none"}, "notes_on_the_results": {"notes": ["By Löwdin's projections, Sb's valence shell holds 1.67 s and 4.39 p electrons, of which the p orbital along the axis of Vzz holds 1.51 electrons, and the two across it 1.44 each on average. These counts move charge from anions to cations, so they compare only between sites with like neighbours, and to about 0.03 electron. In our tests an imbalance of under 0.2 electron followed the gradient poorly. In a few test crystals an s electron was worth about −19 mm/s of shift, and a p electron +1."]}, "run_times": {"this_property": ["r²SCAN+rVV10 single point with electric field gradients (10 atoms, 150 k-points): 8 s on 16 vCPUs (AMD EPYC).", "r²SCAN+rVV10 single point (10 atoms, 150 k-points): 10 s on 16 vCPUs (AMD EPYC).", "Together these used 4.8 vCPU-minutes."]}}